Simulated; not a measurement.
{"material": "amorphous Si₆₃B₁₉P₁₀La₈ oxide", "nominal_atomic_percent": {"B": 6.52, "La": 2.74, "O": 65.69, "P": 3.43, "Si": 21.61}, "how_its_cells_were_made": "The learned potential PET-MAD-S 1.6 cooled 6 melts of about 98 atoms (starting temperature 4000 to 4400 K) at 110 to 120 K/ps, with its pressure corrected to DFT's, to 45% of their starting temperature, and then to 300 K in a few ps. VASP, in r²SCAN+rVV10 without spin, then relaxed each glass's atoms and volume at 0 K. Springs kept the hot anions from pairing. So fast a quench leaves more disorder than a real glass has, and the composition may really crystallise or unmix.", "cell": "Number 2 of 6. One cell's values scatter about the glass's.", "atoms_in_the_cell": {"B": 6, "La": 2, "O": 64, "P": 4, "Si": 21}, "structure": {"method": "A learned potential's quench, last relaxed in r²SCAN+rVV10 by our DFT code.", "cubic_cell_side_angstrom": 11.094, "positions_angstrom": {"B": [[5.64, 0.1, 8.04], [6.44, 5.02, 10.04], [3.68, 3.48, 1.96], [7.33, 2.8, 10.83], [1.05, 7.1, 1.09], [9.21, 1.94, 9.15]], "La": [[0.6, 10.44, 3.13], [3.64, 9.54, 5.29]], "O": [[0.37, 7.01, 11.01], [4.8, 11.06, 9.09], [3.44, 6.02, 10.0], [9.59, 3.02, 1.72], [1.08, 7.27, 7.88], [0.55, 4.68, 1.59], [3.04, 10.46, 3.02], [2.39, 6.85, 1.14], [6.96, 4.12, 10.92], [7.42, 8.85, 9.4], [4.33, 1.64, 11.07], [3.68, 9.66, 0.51], [2.38, 0.13, 10.16], [6.21, 10.13, 7.45], [1.84, 5.49, 3.68], [2.65, 3.24, 2.8], [8.13, 2.39, 9.83], [8.55, 7.05, 4.55], [6.54, 8.37, 0.67], [9.87, 7.46, 6.6], [8.81, 9.86, 7.43], [10.85, 5.0, 7.13], [5.33, 0.15, 1.87], [4.86, 2.81, 2.15], [6.14, 5.39, 6.19], [8.89, 7.54, 0.06], [9.23, 5.58, 2.41], [10.13, 9.02, 4.59], [10.93, 0.38, 6.97], [9.76, 1.1, 3.42], [6.81, 6.33, 10.04], [9.85, 6.58, 8.95], [1.17, 9.75, 0.75], [4.88, 6.47, 1.15], [1.6, 2.47, 6.86], [0.15, 3.21, 3.56], [5.05, 0.64, 5.24], [7.61, 4.62, 4.17], [3.29, 2.12, 8.75], [4.14, 2.74, 6.3], [1.95, 8.22, 4.29], [6.45, 2.78, 5.53], [8.4, 4.14, 6.68], [0.5, 1.43, 1.78], [2.37, 9.53, 7.21], [6.82, 6.75, 2.75], [9.94, 2.86, 8.44], [0.03, 9.55, 8.67], [2.26, 8.78, 9.76], [10.95, 6.61, 4.63], [1.2, 0.76, 4.84], [5.03, 7.77, 5.43], [7.09, 7.71, 7.07], [9.51, 0.6, 9.16], [9.72, 5.02, 11.01], [4.68, 6.74, 7.82], [4.95, 8.73, 2.64], [3.13, 4.54, 7.84], [6.88, 1.89, 0.66], [0.46, 7.43, 2.29], [5.47, 4.58, 9.17], [10.4, 2.64, 5.89], [5.85, 1.39, 7.5], [3.48, 4.36, 0.93]], "P": [[10.53, 2.09, 2.63], [2.3, 9.83, 10.89], [9.89, 7.64, 5.07], [5.36, 1.82, 6.07]], "Si": [[0.51, 1.52, 6.05], [1.18, 6.98, 3.71], [7.4, 7.75, 10.56], [7.43, 9.1, 7.81], [1.45, 8.83, 8.28], [3.53, 5.91, 0.5], [9.92, 3.66, 7.03], [8.04, 5.98, 3.42], [1.33, 4.15, 2.93], [2.98, 2.99, 7.44], [4.18, 5.48, 8.67], [10.1, 10.65, 8.05], [3.72, 0.98, 9.76], [10.0, 6.55, 10.54], [5.39, 1.61, 1.2], [7.16, 4.27, 5.67], [10.76, 6.53, 7.63], [10.02, 4.56, 1.42], [4.22, 10.07, 2.04], [5.79, 7.59, 1.85], [5.73, 6.94, 6.57]]}}, "density": {"method": "The volume that VASP's r²SCAN+rVV10 gave after the learned potential's quench.", "known_error": "It was 4% from the measured density (root mean square) in 45 oxide glasses and dense films.", "g_per_cm3": 2.53}, "thermal_conductivity": {"method": "Calculated by the harmonic theory of Allen and Feldman, in r²SCAN+rVV10 without spin, by our plane-wave PAW DFT code. That relaxed the cell's atoms again at its volume, to 0.003 eV/Å, and found its force constants by perturbation theory, at 500 eV and Γ. They were interpolated to 4×4×4 wavevectors, with the long-ranged forces of the Born charges. A mode's diffusivity sums its couplings to the others by the heat flux, and we gave that sum's delta function a Gaussian's standard deviation of 1.6 meV, which is four spacings of the lower half of the modes. The modes have Bose–Einstein statistics, and the structure is frozen at every temperature. Anharmonicity, the long free paths of sound waves, any electrons' heat and a film's interfaces are left out.", "known_error": "It usually reads low, and it failed its check on films. For about 55 bulk oxide glasses at room temperature, it gave a median 0.8 of the measured value, and 0.65 to 1.1 for eight in ten. About a quarter of those were measured as diffusivities, which we multiplied by our own heat capacities. For 19 oxide and nitride films the median was 0.8 too, but that range was 0.5 to 1.6, and it predicted the changes between one laboratory's films no better than assuming none. In–Zn and In–Ga–Zn oxides read 0.45 to 0.75, and no oxide of Hf or Zr could be checked. Other temperatures are nearly unchecked, and the cold values can be much lower still, as Si₃N₄'s was at 100 K.", "at_300_k_w_per_m_k": 0.713, "along_x_y_and_z_at_300_k_w_per_m_k": [0.75, 0.778, 0.611], "by_temperature_w_per_m_k": {"100 K": 0.367, "150 K": 0.496, "200 K": 0.589, "250 K": 0.659, "300 K": 0.713, "400 K": 0.791, "500 K": 0.842, "600 K": 0.877}}, "dielectric_response": {"method": "Perturbation theory in r²SCAN+rVV10 by our DFT code, on a shifted 2×2×2 mesh, with the ions' part from the harmonic modes at Γ. One soft mode can dominate that part in a cell.", "known_error": "These weren't themselves checked against measurements. In 356 oxide cells both constants were a median 2% above those of a method in VASP, whose static constant erred by about 25% against measured oxides. That one was 1.6 to 1.8 times too high for five of nine films with much La or Zr, and only 0.4 to 0.6 of the four highest measured constants, those of Nb₂O₅, SrTa₂O₆, LaLuO₃ and a bismuth borate.", "electronic_dielectric_constant": 2.3, "static_dielectric_constant": 4.56, "mean_born_charges_e": {"B": 2.31, "La": 3.81, "O": -1.63, "P": 3.41, "Si": 3.31}}, "run_times": ["r²SCAN+rVV10 relaxation, perturbation theory with a field and Allen–Feldman sums in our DFT code (97 atoms): 459 s on 16 vCPUs (AMD EPYC)."]}